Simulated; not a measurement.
{"formula": "K3La2ScSe6", "space_group": "C2/m", "property": "Bader charges", "method": {"name": "r²SCAN+rVV10, with Bader's analysis of the density", "program": "our DFT code", "known_error": "In our tests on over 100 crystals, our DFT code's and VASP's mean charges of an element differed by 0.01 e in the median, and by about 0.3 e at most, in perchlorates, where our DFT code's match a calculation with all the electrons."}, "notes": ["A Bader charge is not an oxidation state: in a salt it's usually smaller, and in an alloy it also counts how the atoms share the space.", "Our own script averages the atoms' charges, and gives any maximum of the density on a bond between two like atoms of a non-metal or metalloid to those atoms.", "The remaining notes are on the crystal's structure and ground state.", "The gap in r²SCAN+rVV10 is typically 20 to 30% too narrow, by our tests."], "values": {"mean_charges_e": {"K": 0.8, "La": 1.85, "Sc": 1.84, "Se": -1.32}, "mean_basin_volumes_Å3": {"K": 21.6, "La": 22.1, "Sc": 11.4, "Se": 39.5}}, "structure": {"cell": {"a": 7.402, "b": 12.824, "c": 7.934, "beta": 108.23}, "sites": [["K", "2a", 0, 0, 0], ["K", "4g", 0, 0.3298, 0], ["La", "4h", 0, 0.1663, 0.5], ["Sc", "2d", 0, 0.5, 0.5], ["Se", "4i", 0.2602, 0, 0.7091], ["Se", "8j", 0.225, 0.3447, 0.709]], "relaxed_in": "r²SCAN+rVV10", "starting_structure": "a calculated one from the Alexandria database"}, "ground_state": {"method": "r²SCAN+rVV10", "program": "our DFT code", "energy_above_hull_meV_per_atom": 24, "magnetic_order": "none"}, "run_times": {"this_property": ["Our DFT code, r²SCAN+rVV10 single point with Bader charges (12 atoms, 108 k-points): 7 s on 16 vCPUs (AMD EPYC)."]}}